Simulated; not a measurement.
{"formula": "Y2Au3Ga6", "space_group": "P-62m", "property": "relaxed structure and formation energy", "method": {"name": "r²SCAN", "program": "our DFT code", "known_error": "On alloys and other crystals with few anions or none in our tests, it missed measured formation enthalpies by 0.05 eV per atom and volumes by 1.5% on average. Its competing phases and elements may have used any of our builds. Put on one zero, their energies agreed within 0.13 meV per atom in nine of ten, but about one magnetic run in fifty ended in another state."}, "notes": ["A learned potential took the relaxation's first steps, and DFT finished it. No distortion of lower symmetry was looked for, except any that an order of spins or orbitals brings, so the crystal may be unstable against one.", "The values with spin–orbit coupling rest on a further run, with no atom moved. All the others leave it out. In our tests on six compounds, our DFT code and VASP differed by 0.01 eV per atom on average in the coupling's effect on the formation energy.", "The hull is built from a list of measured and predicted phases of these elements, in the same method. Most of those were relaxed by a learned potential and then loosely by DFT, which in a few left the potential's cell as it was.", "In our tests the cohesive energies of 22 transition metals missed by 0.4 eV per atom on average, and a compound carries its elements' errors in proportion.", "The states at the Fermi level are averaged over about 0.1 eV.", "A label such as Ga1 counts that element's sites, in the structure's order.", "The formation energy is relative to hcp Y (ferromagnetic in r²SCAN, unlike the real metal; the moments lower that metal by about 40 meV per Y atom), fcc Au and α-Ga.", "Our list of phases has no other structure of this formula, so none was compared."], "values": {"formation_energy_eV_per_atom": -0.584, "energy_above_hull_meV_per_atom": 20, "cohesive_energy_eV_per_atom": 3.82, "band_gap_eV": 0.0, "states_at_fermi_level_per_eV_per_atom": 0.36, "unenhanced_sommerfeld_coefficient_mJ_per_K2_per_mol_of_atoms": 0.85, "density_g_per_cm3": 9.13, "volume_Å3_per_atom": 19.63, "magnetic_order": "none", "formation_energy_with_spin_orbit_eV_per_atom": -0.609, "band_gap_with_spin_orbit_eV": 0.0, "states_at_fermi_level_with_spin_orbit_per_eV_per_atom": 0.37, "dimensions_of_bonding": 3, "is_polar": false, "nearest_neighbours_Å": {"Au–Ga": 2.49, "Y–Au": 3.21}, "neighbours": {"Y": "6 Au at 3.21 Å and 9 Ga (3 at 3.25 and 6 at 3.41 Å)", "Au": "5 Ga (1 at 2.49, 2 at 2.53 and 2 at 2.64 Å) and 4 Y at 3.21 Å", "Ga1": "2 Au at 2.53 Å, 6 Ga (2 at 2.54 and 4 at 2.94 Å) and 2 Y at 3.25 Å", "Ga2": "3 Au (1 at 2.49 and 2 at 2.64 Å), 4 Ga at 2.94 Å and 4 Y at 3.41 Å"}, "lowest_mixture_of_other_formulas": [{"formula": "Y2Au3Ga5", "space_group": "Ibam", "share_of_atoms": 0.606, "formation_energy_eV_per_atom": -0.657, "structure_is_from": "OQMD"}, {"formula": "YAuGa3", "space_group": "I4mm", "share_of_atoms": 0.303, "formation_energy_eV_per_atom": -0.614, "structure_is_by_analogy": true}, {"formula": "AuGa2", "space_group": "Fm-3m", "share_of_atoms": 0.091, "formation_energy_eV_per_atom": -0.225, "structure_is_from": "the Materials Project"}], "energy_above_that_mixture_meV_per_atom": 20}, "structure": {"cell": {"a": 7.691, "c": 4.215}, "sites": [["Y", "2c", "1/3", "2/3", 0], ["Au", "3g", 0.3724, 0, 0.5], ["Ga", "3f", 0.1909, 0, 0], ["Ga", "3g", 0.6961, 0, 0.5]], "relaxed_in": "r²SCAN", "before_relaxation": {"source": "a calculated one from the Alexandria database", "space_group": "P-62m", "cell": {"a": 7.86, "c": 4.156}, "sites": [["Y", "2c", "1/3", "2/3", 0], ["Au", "3g", 0.3758, 0, 0.5], ["Ga", "3f", 0.1883, 0, 0], ["Ga", "3g", 0.6968, 0, 0.5]]}}, "notes_on_the_results": {"notes": ["No lower state came from starting with parallel or opposed spins."]}, "run_times": {"relaxation_and_ground_state": ["The learned potential PET-MAD, first guess at the structure, which DFT may not use (11 atoms): 12 s on 4 vCPUs (Intel Xeon).", "Our DFT code, r²SCAN single point, 9 runs (11 atoms): from 11 s (324 k-points, light settings) to 28 s (588 k-points) on 4 vCPUs (AMD EPYC), summing to 2.6 min.", "Our DFT code, r²SCAN single point, 3 runs (22 atoms, spin-polarised, light settings): from 16 s (5×5×5 k-mesh) to 34 s (162 k-points) on 16 vCPUs (AMD EPYC), summing to 68 s.", "Our DFT code, r²SCAN relaxation, 2 runs (11 atoms): 12 s (225 k-points, 6 steps) and 21 s (588 k-points, 5 steps) on 16 vCPUs (AMD EPYC).", "Our DFT code, r²SCAN single point with band energies (11 atoms, 250 k-points, bands at 120 k-points): 14 s on 16 vCPUs (AMD EPYC).", "Our DFT code, r²SCAN single point with density of states (11 atoms, 112 k-points, 896-point k-mesh for the density of states): 26 s on 4 vCPUs (AMD EPYC).", "Our DFT code, r²SCAN+SOC single point with density of states (11 atoms, 112 k-points, 896-point k-mesh for the density of states): 29 s on 16 vCPUs (AMD EPYC).", "Together these used 51 vCPU-minutes."]}}